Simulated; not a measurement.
{"formula": "Nd4Cu2O7", "space_group": "C2/m", "property": "electronic permittivity and Born charges", "method": {"name": "HSE06 perturbation theory, with the ions held, on the structure from r²SCAN", "program": "our DFT code", "known_error": "In our tests of HSE06 on 19 crystals without moments, the electronic permittivity was typically 2% from the measured one, and at worst 35% too low, but no tested crystal had 4f in the core."}, "notes": ["The indices and the reflectance, at normal incidence, hold well below the gap and above the vibrations, and the polarisability is by Clausius and Mossotti's relation. A single permittivity is a mean over directions, and the single index and the reflectance follow from the mean electronic permittivity. The principal indices are listed lowest first, and the birefringence is their spread.", "Tensors have x along a and y in the plane of a and b, and a Born tensor is that of the atom at its site's listed position, with a row for each direction of the field. An element's sites are numbered in the structure's order.", "The structure's stability wasn't tested in HSE06.", "The remaining notes are on the crystal's structure and ground state.", "Nd is calculated as trivalent, with its 4f electrons held in the core, so their moment and levels are left out. Its PAW file is pslibrary's, regenerated with an added f projector that was set by agreement with VASP.", "r²SCAN binds monovalent Cu in oxides too weakly against divalent Cu and the metal, by about 0.1 eV for each Cu atom in our test against measurement. So it makes Cu₂O unstable against CuO and Cu, though the real one is stable.", "r²SCAN puts Cu's and Ag's filled d levels too high, so such a compound's gap is typically 0.8 to 1.5 eV too narrow, and can close."], "values": {"electronic_permittivity": 4.45, "refractive_index": 2.11, "principal_refractive_indices": [2.054, 2.132, 2.14], "birefringence": 0.086, "reflectance_below_the_gap": 0.127, "electronic_polarisability_Å3_per_formula_unit": 24.6, "electronic_permittivity_tensor": [[4.26, 0, -0.11], [0, 4.58, 0], [-0.11, 0, 4.51]], "born_charges_e": [{"site": "Nd1", "mean": 3.99, "tensor": [[3.76, 0, -0.04], [0, 4.09, 0], [-0.02, 0, 4.11]]}, {"site": "Nd2", "mean": 4.03, "tensor": [[3.98, 0, -0.14], [0, 4.2, 0], [-0.17, 0, 3.9]]}, {"site": "Cu1", "mean": 0.8, "tensor": [[-0.03, 0, -0.37], [0, 1.37, 0], [-0.34, 0, 1.05]]}, {"site": "Cu2", "mean": 0.39, "tensor": [[0.43, 0, -0.4], [0, -0.29, 0], [-0.43, 0, 1.04]]}, {"site": "O1", "mean": -2.06, "tensor": [[-1.82, 0, 0.26], [0, -2.24, 0], [0.24, 0, -2.12]]}, {"site": "O2", "mean": -2.26, "tensor": [[-2.11, 0, 0.17], [0, -2.22, 0], [0.18, 0, -2.43]]}, {"site": "O3", "mean": -2.63, "tensor": [[-2.5, 0, 0.1], [0, -2.71, 0], [0.15, 0, -2.69]]}, {"site": "O4", "mean": -2.69, "tensor": [[-2.43, 0, 0.17], [0, -2.78, 0], [0.14, 0, -2.88]]}]}, "structure": {"cell": {"a": 12.765, "b": 3.772, "c": 8.484, "beta": 109.48}, "sites": [["Nd", "4i", 0.3421, 0, 0.6812], ["Nd", "4i", 0.3573, 0, 0.1667], ["Cu", "2a", 0, 0, 0], ["Cu", "2c", 0, 0, 0.5], ["O", "2b", 0, 0.5, 0], ["O", "4i", 0.0093, 0, 0.292], ["O", "4i", 0.2534, 0, 0.8805], ["O", "4i", 0.2747, 0, 0.3846]], "relaxed_in": "r²SCAN", "starting_structure": "a calculated one from the Materials Project"}, "ground_state": {"method": "r²SCAN", "program": "our DFT code", "energy_above_hull_meV_per_atom": 38, "magnetic_order_without_4f_moments": "none"}, "run_times": {"this_property": ["Our DFT code, HSE06 single point (13 atoms, 24 k-points): 73 s on 16 vCPUs (AMD EPYC).", "Our DFT code, HSE06 DFPT permittivity and Born charges with their ground state (13 atoms, 24 k-points): 6.8 min on 16 vCPUs (AMD EPYC).", "Together these used 2.1 vCPU-hours."]}}